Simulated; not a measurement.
{"molecule": "MoCl6", "what": "The cross section and rate for the ionisation of molybdenum hexachloride by electrons, with its polarisability, in the gas", "formula": "Cl6Mo", "about": "Each species is calculated as one molecule in vacuum, in its lowest form found. Molecules are chosen to fill series, and some have never been made.", "series": ["The ions of MoCl5X, in the gas", "The ions of MoX6, in the gas", "The ions of MoH₆₋ₙClₙ, in the gas", "The ions of MoMe₆₋ₙClₙ, in the gas", "The ions of MoF₆₋ₙClₙ, in the gas", "The ions of MoClₙ, in the gas"], "method": {"structure": "The lowest form found of the neutral, a singlet, from starts that the learned potential OrbMol-v2 proposed. It was relaxed in ωB97X-D3(BJ), in PySCF.", "cross_section": "The binary-encounter-Bethe (BEB) model of Kim and Rudd (Phys. Rev. A 50, 3954), a formula with no fitted constant, on the binding and kinetic energies of Hartree–Fock orbitals from PySCF 2.15.1. Those are in def2-TZVP. The level with the largest share (66%) of the orbital that ωB97X-D3(BJ)'s ion lacks is moved to ωB97M-V's vertical ionisation energy, as is any that lies above that, and the others keep Hartree–Fock's energies, which are often too deep. The rates depend strongly on those levels, so they're rougher than the peak. It's the total over all the ions that a collision gives, but leaves out excitation followed by autoionisation. Orbitals of like energies are listed together. Atoms beyond Ne have that basis uncontracted, and SBKJC core potentials, after Huo and Kim (Chem. Phys. Lett. 319, 576). Ionisation from those cores is left out.", "on_G₀W₀'s_levels": "The same sum, on ωB97X-D3(BJ)'s orbitals in that basis, with their binding energies from PySCF's G₀W₀ (density-fitted, by analytic continuation), and with no level moved. Each estimates a band of the photoelectron spectrum, without spin–orbit coupling, though beyond about 20 eV a real band often breaks up into satellites. Levels that DFT puts deeper than 40 eV only keep DFT's energies, and are marked so. A level's make-up is Löwdin's, in the free atoms' orbitals.", "dipole_and_polarisability": "ωB97M-V without its VV10 term, in PySCF, with all electrons in x2c-TZVPPall and diffuse functions. The polarisability is the electronic part alone, from the dipole in small static fields."}, "checks_against_measurements": ["On 1 measured peak cross section of a transition metal's compound, BEB on Hartree–Fock's levels is off by 0.30 Å² (2.0%), but that is too few to judge. BEB on G₀W₀'s levels is off by 9.7%.", "The rates, and the cross sections away from the peak, aren't checked.", "On 23 measured first photoelectron bands of transition metals' compounds (mostly closed shells), G₀W₀ is off by a mean of 0.25 eV (2.6%) and at most 0.7 eV, which passes the limit of 5% that was set beforehand. Their deeper levels aren't checked.", "On 16 measured polarisabilities (of hydrides, halides, three metallocenes and OsO4), ωB97M-V is off by a mean of 0.31 Å³ (3.6%), which passes the limit of 6% that was set beforehand, as do its trends. It had no case like this one, so this counts as unchecked."], "doubts": ["Some of these results are doubtful; see the notes after them."], "vertical_ionisation_energy_eV": {"ωB97M-V": 11.15, "PBE0-D3(BJ)": 10.74, "r²SCAN-D4": 10.49, "B2GP-PLYP-D3(BJ)": 11.04, "CCSD(T)": 10.95}, "Hartree–Fock_orbitals_[binding_eV,kinetic_eV,electrons]": [[12.3, 26.5, 6, "moved to the ionisation energy"], [12.8, 26.3, 6], [13.1, 24.1, 6], [15.0, 23.7, 6], [16.2, 23.7, 6], [16.7, 22.8, 2], [17.6, 33.3, 4], [30.2, 16.4, 10], [31.2, 13.7, 2], [58.2, 51.3, 6], [90.1, 33.7, 2]], "BEB_cross_section_Å²": {"12 eV": 0.286, "15 eV": 2.3, "20 eV": 7.5, "30 eV": 14.7, "50 eV": 20.6, "70 eV": 21.7, "100 eV": 21.0, "200 eV": 16.5, "500 eV": 9.57, "1000 eV": 5.77}, "its_peak": {"eV": 72, "Å²": 21.7}, "BEB_rate_coefficient_for_Maxwellian_electrons_m³_per_s": {"kT = 2 eV": {"value": 3.2e-16, "with_the_methods'_highest_and_lowest_ionisation_energies": [3.2e-16, 4.2e-16]}, "kT = 3 eV": {"value": 3.3e-15, "with_the_methods'_highest_and_lowest_ionisation_energies": [3.3e-15, 3.9e-15]}, "kT = 5 eV": {"value": 2.5e-14, "with_the_methods'_highest_and_lowest_ionisation_energies": [2.5e-14, 2.8e-14]}, "kT = 10 eV": {"value": 1.4e-13, "with_the_methods'_highest_and_lowest_ionisation_energies": [1.4e-13, 1.5e-13]}}, "on_G₀W₀'s_levels": {"G₀W₀_levels_[binding_eV,kinetic_eV,electrons,make-up]": [[11.1, 26.8, 6, "100% Cl 3p"], [11.8, 25.4, 12, "100% Cl 3p"], [13.4, 23.9, 6, "97% Cl 3p"], [14.4, 25.9, 6, "62% Cl 3p, 37% Mo 4d"], [14.8, 22.9, 2, "88% Cl 3p"], [15.2, 33.8, 4, "54% Cl 3p, 36% Mo 4d"], [25.1, 16.5, 10, "92% Cl 3s"], [25.9, 13.8, 2, "76% Cl 3s, 21% Mo 5s"], [51.1, 50.8, 6, "98% Mo 4p", "DFT's"], [78.5, 33.6, 2, "97% Mo 4s", "DFT's"]], "BEB_cross_section_Å²": {"12 eV": 0.452, "15 eV": 3.8, "20 eV": 10.4, "30 eV": 18.6, "50 eV": 24.8, "70 eV": 25.7, "100 eV": 24.6, "200 eV": 19.0, "500 eV": 10.9, "1000 eV": 6.51}, "its_peak": {"eV": 68, "Å²": 25.7}, "BEB_rate_coefficient_for_Maxwellian_electrons_m³_per_s": {"kT = 2 eV": 5.1e-16, "kT = 3 eV": 4.9e-15, "kT = 5 eV": 3.5e-14, "kT = 10 eV": 1.9e-13}, "agreement": "Its first level, at 11.08 eV, is 1% below ωB97M-V's vertical ionisation energy without its spin–orbit shift. Its peak is 18% above that on Hartree–Fock's levels, and its rate at kT = 3 eV is 49% above theirs."}, "in_ωB97M-V": {"dipole_moment_D": 0.0, "mean_polarisability_Å³": 22.5}, "atoms_in_ωB97X-D3(BJ)_Å": "Mo 0.000 0.000 0.000; Cl -0.509 -1.749 1.344; Cl -1.079 1.403 1.412; Cl 1.078 -1.402 -1.413; Cl 0.509 1.749 -1.345; Cl 1.925 0.325 1.145; Cl -1.925 -0.324 -1.146", "notes_on_the_results": {"doubts": ["In the reference determinant of B2GP-PLYP-D3(BJ), MoCl6⁺ at the neutral's structure is a mixture of spins (⟨S²⟩ is 0.95, against 0.75 for a pure doublet), which makes B2GP-PLYP-D3(BJ) less sure."]}, "run_times": ["ωB97X-D3(BJ) relaxations of a neutral species, with its vibrations, and its single points in four functionals and with spin–orbit coupling, and its ions at that structure, its Hartree–Fock orbitals and its dipole in small fields, in PySCF (7 atoms): 1,753 s on 8 vCPUs (AMD EPYC).", "ωB97X-D3(BJ) single points of a neutral and its cation, with the neutral's Hartree–Fock orbitals and G0W0 levels, in PySCF (7 atoms): 210 s on 8 vCPUs (Intel Xeon)."]}